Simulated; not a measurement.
{"formula": "Nb3Te0.5Bi0.5", "space_group": "Pm-3n", "property": "random alloy", "of": {"alloy": "Nb3Te1-xBix", "x": 0.5}, "method": {"name": "r²SCAN on a special quasirandom cell of 64 atoms, at 0 K and without the entropy of mixing", "program": "The DFT code, and icet 4.0 for the arrangement", "known_error": "We have no test on such alloys, and in our tests on six alloys of two metals, the mixing energy missed the measured or fitted one by 17 meV per atom on average, and by 48 in Cu–Au."}, "notes": ["Neither end member was found to have moments, and the cell was calculated without spin.", "The distances are means over each shared site's 12 nearest atoms.", "The formation energy is relative to bcc Nb, rhombohedral Bi and trigonal Te.", "Our list of phases has no other structure of this formula, so none was compared."], "values": {"mixing_energy_meV_per_atom": -5.0, "interaction_parameter_eV_per_shared_site": -0.08, "formation_energy_eV_per_atom": -0.144, "density_g_per_cm3": 9.92, "volume_Å3_per_atom": 18.71, "volume_above_vegards_law_percent": -0.1, "mean_nearest_neighbour_distances_Å": {"Nb–Te": 2.95, "Nb–Bi": 2.98}}, "structure": {"cell": {"a": 5.309}, "sites": [["Nb", "6c", 0.25, 0, 0.5], [{"Te": 0.5, "Bi": 0.5}, "2a", 0, 0, 0]], "relaxed_in": "r²SCAN", "starting_structure": "one between the relaxed Nb3Te and Nb3Bi, both begun in the structure of Nb3Te, which is a measured one from the Crystallography Open Database"}, "ground_state": {"method": "r²SCAN", "program": "dft", "energy_above_hull_meV_per_atom": 9}, "notes_on_the_results": {"notes": ["Among measured and predicted phases the hull is of Nb3Bi (Pm-3n), Nb5Te4 (I4/m) and Nb, and lies 14 meV per atom below the end members in this structure, from which the mixing energy is taken.", "The mixing energy takes the end members on the cell's own k-points, and would be −5.4 meV per atom with them on their usual meshes. In our tests on small cells of metals, the k-points left errors of up to 4 meV per atom in the mixing energy.", "The structure is the supercell's average, in Nb3Te's symmetry, and the atoms lie up to 0.05 Å from its sites. A learned potential took the relaxation's first steps, and DFT finished it."]}, "run_times": {"this_property": ["The learned potential PET-MAD, first guess at the structure, which DFT may not use, 2 runs (8 atoms): 11 to 14 s each on 4 vCPUs.", "r²SCAN single point, 12 runs (8 atoms): from 3 s (256 k-points, light settings) to 64 s (768 k-points) on 4 vCPUs, summing to 3.8 min.", "r²SCAN single point (64 atoms, 96 k-points): 8.8 min on 16 vCPUs (AMD EPYC).", "r²SCAN relaxation, 2 runs (8 atoms, 256 k-points, 4 steps): 14 to 29 s each on 4 vCPUs (AMD EPYC).", "r²SCAN relaxation (64 atoms, 36 k-points, 6 steps): 18 min on 16 vCPUs (AMD EPYC).", "r²SCAN single point with band energies, 3 runs (8 atoms, 500 k-points): from 8 s to 20 s (both of those: bands at 68 k-points) on 4 vCPUs, summing to 44 s.", "r²SCAN single point with density of states (8 atoms, 128 k-points, 1,024-point k-mesh for the density of states): 6 s on 4 vCPUs (AMD EPYC).", "r²SCAN+SOC single point with density of states (8 atoms, 128 k-points, 1,024-point k-mesh for the density of states): 98 s on 4 vCPUs (Intel Xeon 6975P-C).", "The learned potential PET-MAD, relaxations of the shaken end members, with the choice of their supercell (64 atoms): 40 s on 4 vCPUs (AMD EPYC).", "icet and the learned potential PET-MAD, search for a special quasirandom structure, and its relaxation to start DFT from (64 atoms): 32 s on 4 vCPUs (AMD EPYC).", "Together these used 7.7 vCPU-hours.", "Of these, the runs added for a random alloy's supercell used 7.6 vCPU-hours.", "Its runs, timed or not, include those on its pure end members."]}}